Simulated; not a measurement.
{"formula": "MgZn3Se4", "space_group": "P-43m", "property": "Seebeck coefficient against doping and temperature", "of": {"carriers": "holes"}, "method": {"name": "Boltzmann equation at a constant relaxation time, on HSE06's bands with spin–orbit coupling, as our own script fitted them to its levels and r²SCAN's", "program": "The DFT code and BoltzTraP2 26.3.1"}, "notes": ["BoltzTraP2 interpolated the bands from 61 k-points that symmetry leaves distinct, and misses further points near the edges by about 1 meV.", "Each mass is that of one parabolic band with as many holes and the same conductivity or Seebeck coefficient.", "While one sign of carrier conducts, the coefficient depends on how the relaxation time changes with energy, and not on its length. The second set of values has scattering in proportion to the density of states, which in doped crystals missed measurements by more, nearly always falling short, and sometimes had the wrong sign.", "Doping only moves the Fermi level in the static crystal's bands, which is crude at 10²¹ per cm³. Phonon drag and polarons are left out, and whether the crystal can be so doped or so heated isn't calculated.", "The remaining notes are on the crystal's structure and ground state.", "The gap in r²SCAN is typically 20 to 30% too narrow, by our tests."], "caution": "Some of these results are doubtful; see the notes after them.", "structure": {"cell": {"a": 5.738}, "sites": [["Mg", "1a", 0, 0, 0], ["Zn", "3c", 0, 0.5, 0.5], ["Se", "4e", 0.2562, 0.2562, 0.2562]], "relaxed_in": "r²SCAN", "starting_structure": "an ordered model of a disordered alloy, made by putting other elements into a structure from the Materials Project or the Crystallography Open Database and relaxing it with the learned potential PET-OMat"}, "values": {"net_doping_per_cm3": [1e+18, 1e+19, 1e+20, 1e+21], "seebeck_coefficient_microvolt_per_K": {"300 K": [518, 322, 146, 48], "600 K": [621, 423, 234, 95], "900 K": [687, 490, 297, 138]}, "seebeck_coefficient_with_scattering_by_density_of_states_microvolt_per_K": {"300 K": [460, 265, 98, 20], "600 K": [554, 357, 171, 44], "900 K": [613, 415, 223, 74]}, "conductivity_over_relaxation_time_1e18_per_ohm_m_s": {"300 K": [0.036, 0.36, 3.4, 29], "600 K": [0.033, 0.33, 3.2, 28], "900 K": [0.031, 0.31, 3.0, 28]}, "fermi_level_below_the_valence_band_top_eV": {"300 K": [-0.09, -0.03, 0.05, 0.25], "600 K": [-0.24, -0.12, 0.01, 0.23], "900 K": [-0.42, -0.24, -0.05, 0.21]}, "conductivity_mass_in_electron_masses": {"300 K": [0.79, 0.79, 0.83, 0.98], "600 K": [0.86, 0.86, 0.88, 1.0], "900 K": [0.92, 0.92, 0.93, 1.0]}, "seebeck_mass_in_electron_masses": {"300 K": [1.2, 1.2, 1.3, 1.6], "600 K": [1.3, 1.3, 1.4, 1.7], "900 K": [1.5, 1.5, 1.5, 1.8]}, "highest_power_factor_over_relaxation_time_1e10_W_per_m_K2_s": {"300 K": 7.4, "600 K": 25, "900 K": 53}, "doping_at_that_power_factor_per_cm3": {"300 K": 2e+20, "600 K": 1e+21, "900 K": 1e+21}, "seebeck_coefficient_at_that_power_factor_microvolt_per_K": {"300 K": 120, "600 K": 95, "900 K": 138}, "with_a_coefficient_of_at_least_100_microvolt_per_K": {"highest_power_factor_over_relaxation_time_1e10_W_per_m_K2_s": {"600 K": 25}, "doping_at_that_power_factor_per_cm3": {"600 K": 9e+20}, "seebeck_coefficient_at_that_power_factor_microvolt_per_K": {"600 K": 101}}, "gap_of_these_bands_eV": 2.5}, "ground_state": {"method": "r²SCAN", "program": "dft", "energy_above_hull_meV_per_atom": 14, "magnetic_order": "none"}, "notes_on_the_results": {"notes": ["The bands are r²SCAN's, corrected by a fit to HSE06's own levels at 34 k-points. Near the edges the fit misses a point that is left out of it by about 1 meV, on average.", "The bands have a gap of 2.50 eV, against a gap of 2.01 eV in r²SCAN with spin–orbit coupling.", "Within 0.3 eV of their top, the valence bands have maxima at Γ (one valley, shared by 2 bands).", "The highest power factor is sought among the dopings of 10¹⁷ to 10²¹ per cm³ that give the coefficient the carriers' own sign, and leave the Fermi level within 0.5 eV of the gap. At 600 and 900 K it is still rising at one of those limits. At 600 K its coefficient is under 100 μV/K in size, so the carriers' own conduction of heat would leave a poor thermoelectric."], "on_the_method": {"known_error": "In our only tests with gaps over 1 eV in r²SCAN, on three oxides and TiCoSb, whose gaps reach 2.2 eV, it fell short of all 14 measured coefficients, typically by a third."}}, "run_times": {"this_property": ["r²SCAN+SOC single point with band energies, 4 runs (8 atoms, 54 k-points): from 15 s (bands at 2 k-points) to 29 s (bands at 20 k-points) on 4 vCPUs, summing to 91 s.", "r²SCAN+SOC single point with band energies (8 atoms, 54 k-points, bands at 51 k-points): 19 s on 16 vCPUs (AMD EPYC).", "Gaussian-process model of a hybrid's correction to the bands, 3 runs: 1 s each on 4 vCPUs (AMD EPYC), summing to 3 s.", "HSE06+SOC single point with band energies, 2 runs (8 atoms, 3×3×3 k-mesh, light settings): 2.2 min (bands at 12 k-points) and 3.4 min (bands at 18 k-points) on 16 vCPUs (AMD EPYC).", "BoltzTraP2, band interpolation and Boltzmann transport (8 atoms, 22 bands, 61 irreducible k-points): 10 s on 4 vCPUs (AMD EPYC).", "BoltzTraP2, band interpolation and search for valleys (8 atoms, 22 bands, 61 irreducible k-points): 6 s on 4 vCPUs (AMD EPYC).", "Together these used 1.7 vCPU-hours."]}}